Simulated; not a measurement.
{"formula": "NdPtSb", "space_group": "P6_3mc", "property": "band gap", "method": {"name": "HSE06, without phonons or spin–orbit coupling", "program": "our DFT code", "known_error": "In our tests HSE06 closed several narrow gaps, of up to 0.3 eV, and an optical one of 0.75 eV. A zero can also be false where the real crystal has a lower symmetry."}, "notes": ["The remaining notes are on the crystal's structure and ground state.", "A real form can lie above another if it is made at high pressure or temperature. DFT can also misrank two forms, as r²SCAN puts rutile above anatase, and hcp Co above bcc.", "Nd is calculated as trivalent, with its 4f electrons held in the core, so their moment and levels are left out. Its PAW file is pslibrary's, regenerated with an added f projector that was set by agreement with VASP.", "The ground state's values with spin–orbit coupling are our DFT code's without it, plus the changes that VASP finds in r²SCAN, since our DFT code can't add it with our PAW files that hold 4f electrons in the core."], "structure": {"cell": {"a": 4.536, "c": 8.215}, "sites": [["Nd", "2a", 0, 0, 0], ["Pt", "2b", "1/3", "2/3", 0.2115], ["Sb", "2b", "1/3", "2/3", 0.7597]], "relaxed_in": "r²SCAN", "starting_structure": "a calculated one from the Materials Project"}, "values": {"band_gap_eV": 0.0}, "ground_state": {"method": "r²SCAN", "program": "our DFT code", "energy_above_hull_meV_per_atom": 38, "band_gap_eV": 0.0, "band_gap_with_spin_orbit_eV": 0.0, "magnetic_order_without_4f_moments": "none"}, "notes_on_the_results": {"notes": ["The remaining notes are on the crystal's structure and ground state.", "The crystal lies 38 meV per atom above another structure of this formula, one built by analogy with a form of GdPtSb, in space group F-43m."]}, "run_times": {"this_property": ["Our DFT code, HSE06 single point with band energies (6 atoms, 144 k-points, bands at 1 k-point): 89 s on 16 vCPUs (AMD EPYC)."]}}